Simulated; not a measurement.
{"formula": "La4Cu3MoO12", "space_group": "P2_1/m", "property": "electric field gradients and quadrupole couplings", "method": {"name": "r²SCAN+U (U = 3 eV on Cu and 2.7 eV on Mo)", "program": "dft", "known_error": "In our tests on 74 crystals, none a known magnet or with a U, 83 quadrupole couplings lay typically 10% from the measured ones, but small ones can be far off, and in four salts with nearly degenerate d orbitals Fe's Mössbauer splittings were mostly 1.6 to 3 times too large."}, "notes": ["The gradients are for atoms at rest. Vzz is the tensor's principal value of largest size. A coupling is the size of eQVzz/h, for the isotope's tabulated quadrupole moment Q (Stone, IAEA, INDC(NDS)-0833, 2021). A site's number counts its element's sites in the structure's order.", "The gradients are those of the magnetic state, whose order, uneven filling of the orbitals or slight distortion can give a site a gradient or an asymmetry that the structure's symmetry forbids. Where it makes a site's atoms differ, the largest is given. An NQR line leaves out the hyperfine field of that order, which would split it.", "The remaining notes are on the crystal's structure and ground state.", "A non-collinear magnetic order, of which none was calculated, may be lower.", "In our tests on ten oxides and oxychlorides of divalent Cu, the gap in r²SCAN with a U missed measured ones by 0.4 eV on average, and was from 1.0 too narrow to 0.4 too wide.", "r²SCAN+U can choose the wrong magnetic order, or give one to a crystal that really has none."], "caution": "The crystal's structure or ground state is in some doubt; see the notes after the results.", "values": {"sites": {"La1": {"Vzz_1e21_V_per_m2": 19.2, "asymmetry": 0.04, "isotope": "139La", "quadrupole_coupling_size_MHz": 95.9, "highest_NQR_line_MHz": 20.5}, "La2": {"Vzz_1e21_V_per_m2": 17.1, "asymmetry": 0.06, "isotope": "139La", "quadrupole_coupling_size_MHz": 85.0, "highest_NQR_line_MHz": 18.2}, "Cu1": {"Vzz_1e21_V_per_m2": -9.02, "asymmetry": 0.16, "Vzz_axis": "along c", "isotope": "63Cu", "quadrupole_coupling_size_MHz": 48.0, "highest_NQR_line_MHz": 24.1}, "Cu2": {"Vzz_1e21_V_per_m2": -8.4, "asymmetry": 0.53, "Vzz_axis": "at 88° to its shortest bond (to O)", "isotope": "63Cu", "quadrupole_coupling_size_MHz": 44.7, "highest_NQR_line_MHz": 23.3}, "Cu3": {"Vzz_1e21_V_per_m2": -8.04, "asymmetry": 0.64, "Vzz_axis": "at 88° to its shortest bond (to O)", "isotope": "63Cu", "quadrupole_coupling_size_MHz": 42.8, "highest_NQR_line_MHz": 22.8}, "Mo": {"Vzz_1e21_V_per_m2": -8.27, "asymmetry": 0.13, "isotope": "95Mo", "quadrupole_coupling_size_MHz": 4.4, "highest_NQR_line_MHz": 1.32}, "O1": {"Vzz_1e21_V_per_m2": 3.02, "asymmetry": 0.01, "isotope": "17O", "quadrupole_coupling_size_MHz": 1.87, "highest_NQR_line_MHz": 0.56}, "O2": {"Vzz_1e21_V_per_m2": 3.0, "asymmetry": 0.05, "isotope": "17O", "quadrupole_coupling_size_MHz": 1.86, "highest_NQR_line_MHz": 0.557}, "O3": {"Vzz_1e21_V_per_m2": 2.86, "asymmetry": 0.19, "isotope": "17O", "quadrupole_coupling_size_MHz": 1.77, "highest_NQR_line_MHz": 0.528}, "O4": {"Vzz_1e21_V_per_m2": -10.3, "asymmetry": 0.34, "isotope": "17O", "quadrupole_coupling_size_MHz": 6.36, "highest_NQR_line_MHz": 1.87}, "O5": {"Vzz_1e21_V_per_m2": 5.51, "asymmetry": 0.1, "isotope": "17O", "quadrupole_coupling_size_MHz": 3.41, "highest_NQR_line_MHz": 1.02}, "O6": {"Vzz_1e21_V_per_m2": 5.36, "asymmetry": 0.04, "isotope": "17O", "quadrupole_coupling_size_MHz": 3.32, "highest_NQR_line_MHz": 0.996}, "O7": {"Vzz_1e21_V_per_m2": 5.64, "asymmetry": 0.24, "isotope": "17O", "quadrupole_coupling_size_MHz": 3.49, "highest_NQR_line_MHz": 1.04}, "O8": {"Vzz_1e21_V_per_m2": -0.51, "asymmetry": 0.67, "isotope": "17O", "quadrupole_coupling_size_MHz": 0.319, "highest_NQR_line_MHz": 0.089}}}, "structure": {"cell": {"a": 6.884, "b": 10.948, "c": 7.93, "beta": 90.06}, "sites": [["La", "4f", 0.2385, 0.0006, 0.1303], ["La", "4f", 0.2501, 0.0008, 0.6201], ["Cu", "2e", 0.4588, 0.25, 0.3697], ["Cu", "2e", 0.8882, 0.25, 0.1587], ["Cu", "2e", 0.8913, 0.25, 0.5902], ["Mo", "2e", 0.419, 0.25, 0.8769], ["O", "2e", 0.2869, 0.25, 0.0756], ["O", "2e", 0.2877, 0.25, 0.6785], ["O", "2e", 0.6841, 0.25, 0.8749], ["O", "2e", 0.7454, 0.25, 0.3752], ["O", "4f", 0.0834, 0.5843, 0.8732], ["O", "4f", 0.0828, 0.585, 0.377], ["O", "4f", 0.4141, 0.0846, 0.3737], ["O", "4f", 0.4188, 0.0761, 0.8771]], "relaxed_in": "r²SCAN+U (U = 3 eV on Cu and 2.7 eV on Mo)", "starting_structure": "a calculated one from the Materials Project"}, "ground_state": {"method": "r²SCAN+U", "program": "dft", "energy_above_hull_meV_per_atom": 16, "magnetic_order": "antiferromagnetic", "kind_of_order_is_decided_in_this_method": false}, "notes_on_the_results": {"notes": ["By Löwdin's projections, Cu1's d orbitals hold 9.29 electrons, and dxy + dx²−y² − (dxz + dyz)/2 − dz² is −0.57, with z along the axis of Vzz; Cu2's d orbitals hold 9.29 electrons, and dxy + dx²−y² − (dxz + dyz)/2 − dz² is −0.57, with z along the axis of Vzz; Cu3's d orbitals hold 9.29 electrons, and dxy + dx²−y² − (dxz + dyz)/2 − dz² is −0.57, with z along the axis of Vzz. These counts move charge from anions to cations, so they compare only between sites with like neighbours, and to about 0.03 electron. A positive imbalance makes Vzz more positive, but uneven p orbitals, which aren't counted, often outweigh it.", "The remaining notes are on the crystal's structure and ground state.", "The magnetic order is undecided, since the lowest states are too close to rank with confidence.", "The electrons with a U may settle in several states, and this is the lowest that a search found in this cell."]}, "run_times": {"this_property": ["r²SCAN+U single point with electric field gradients (40 atoms, 72 k-points, spin-polarised): 2.8 min on 16 vCPUs (AMD EPYC).", "r²SCAN+U single point (40 atoms, 72 k-points, spin-polarised): 3.6 min on 16 vCPUs (AMD EPYC).", "Together these used 1.7 vCPU-hours."]}}